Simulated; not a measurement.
{"formula": "SrPt5Ge3", "space_group": "Cmcm", "property": "electric field gradients and quadrupole couplings", "method": {"name": "r²SCAN", "program": "dft", "known_error": "These runs use's own PAW data, which differ from the ground state's."}, "notes": ["The gradients are for atoms at rest. Vzz is the tensor's principal value of largest size. A coupling is the size of eQVzz/h, for the isotope's tabulated quadrupole moment Q (Stone, IAEA, INDC(NDS)-0833, 2021). A site's number counts its element's sites in the structure's order.", "Spin–orbit coupling is left out, which can move the gradients at and beside Pt. In our tests it moved some heavy elements' by next to nothing, and Bi's in Bi₂Se₃ by over half."], "caution": "Some of these results are doubtful; see the notes after them.", "structure": {"cell": {"a": 3.99, "b": 12.901, "c": 12.927}, "sites": [["Sr", "4c", 0, 0.1556, 0.25], ["Pt", "4a", 0, 0, 0], ["Pt", "8f", 0, 0.2031, 0.576], ["Pt", "8f", 0, 0.4506, 0.1446], ["Ge", "4c", 0, 0.8861, 0.25], ["Ge", "8f", 0, 0.3826, 0.5409]], "relaxed_in": "r²SCAN", "starting_structure": "a calculated one from the Alexandria database"}, "values": {"sites": {"Sr": {"Vzz_1e21_V_per_m2": -0.98, "asymmetry": 0.08, "isotope": "87Sr", "quadrupole_coupling_size_MHz": 7.2, "highest_NQR_line_MHz": 1.2}, "Pt1": {"Vzz_1e21_V_per_m2": -12.7, "asymmetry": 0.7, "Vzz_axis": "at 71° to its shortest bond (to Ge)"}, "Pt2": {"Vzz_1e21_V_per_m2": -13.9, "asymmetry": 0.14, "Vzz_axis": "at 17° to its shortest bond (to Ge)"}, "Pt3": {"Vzz_1e21_V_per_m2": -17.3, "asymmetry": 0.73, "Vzz_axis": "towards a neighbouring Pt"}, "Ge1": {"Vzz_1e21_V_per_m2": 6.26, "asymmetry": 0.16, "isotope": "73Ge", "quadrupole_coupling_size_MHz": 29.7, "highest_NQR_line_MHz": 4.94}, "Ge2": {"Vzz_1e21_V_per_m2": -9.59, "asymmetry": 0.07, "isotope": "73Ge", "quadrupole_coupling_size_MHz": 45.4, "highest_NQR_line_MHz": 7.57}}}, "ground_state": {"method": "r²SCAN", "program": "dft", "energy_above_hull_meV_per_atom": 8, "magnetic_order": "none"}, "notes_on_the_results": {"notes": ["By Löwdin's projections in the DFT code, Pt1's d orbitals hold 9.00 electrons, and dxy + dx²−y² − (dxz + dyz)/2 − dz² is −0.01, with z along the axis of Vzz; Pt2's d orbitals hold 9.04 electrons, and dxy + dx²−y² − (dxz + dyz)/2 − dz² is +0.13, with z along the axis of Vzz; Pt3's d orbitals hold 9.00 electrons, and dxy + dx²−y² − (dxz + dyz)/2 − dz² is +0.05, with z along the axis of Vzz. These counts move charge from anions to cations, so they compare only between sites with like neighbours, and to about 0.03 electron. A positive imbalance makes Vzz more positive, but uneven p orbitals, which aren't counted, often outweigh it.", "The gradient at Pt1, Pt2 and Pt3 is what is left of large parts that cancel.", "At Sr, Ge1 and Ge2, a coarser mesh of k-points may change the gradient by up to a quarter, or by 0.04 × 10²¹ V/m² where it is small.", "We haven't compared a gradient at Pt1, Pt2 and Pt3 with measurement, so the known error doesn't cover it.", "The remaining notes are on the crystal's structure and ground state.", "The crystal lies 8 meV per atom above another structure of this formula, one built by analogy with a form of CePt₅Ge₃, in space group Pnma."]}, "run_times": {"this_property": ["r²SCAN single point with electric field gradients (18 atoms, 640 k-points): 38 s on 16 vCPUs (Intel Xeon).", "r²SCAN single point with electric field gradients on a coarser k-mesh as a check (18 atoms, 324 k-points): 2.0 min on 4 vCPUs (Intel Xeon).", "r²SCAN single point (18 atoms, 324 k-points): 40 s on 16 vCPUs (AMD EPYC).", "Together these used 29 vCPU-minutes."]}}